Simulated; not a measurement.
{"formula": "Li4WO5", "space_group": "P-1", "property": "Seebeck coefficient against doping and temperature", "of": {"carriers": "holes"}, "method": {"name": "Boltzmann equation at a constant relaxation time, on r²SCAN's bands with spin–orbit coupling", "program": "The DFT code and BoltzTraP2 26.3.1", "known_error": "In our only tests with gaps over 1 eV in r²SCAN, on three oxides and TiCoSb, whose gaps reach 2.2 eV, it fell short of all 14 measured coefficients, typically by a third."}, "notes": ["BoltzTraP2 interpolated the bands from 372 k-points that symmetry leaves distinct, and misses further points near the edges by about 1 meV.", "Each mass is that of one parabolic band with as many holes and the same conductivity or Seebeck coefficient.", "The values without an axis are for grains of all orientations side by side. In so low a symmetry the axes are the conductivity's principal ones, which are found anew at each doping and temperature.", "While one sign of carrier conducts, the coefficient depends on how the relaxation time changes with energy, and not on its length. The second set of values has scattering in proportion to the density of states, which in doped crystals missed measurements by more, nearly always falling short, and sometimes had the wrong sign.", "Doping only moves the Fermi level in the static crystal's bands, which is crude at 10²¹ per cm³. Phonon drag and polarons are left out, and whether the crystal can be so doped or so heated isn't calculated.", "The remaining notes are on the crystal's structure and ground state.", "In a wide-gap oxide of Ti, V, Nb, Ta, Mo or W, the gap in r²SCAN is typically 0 to 15% below the measured edge of absorption, by our tests."], "caution": "Some of these results are doubtful; see the notes after them.", "values": {"net_doping_per_cm3": [1e+18, 1e+19, 1e+20, 1e+21], "seebeck_coefficient_microvolt_per_K": {"300 K": [765, 566, 369, 176], "600 K": [825, 626, 428, 230], "900 K": [862, 664, 466, 268]}, "seebeck_coefficient_with_scattering_by_density_of_states_microvolt_per_K": {"300 K": [705, 507, 311, 132], "600 K": [792, 594, 396, 202], "900 K": [837, 639, 440, 244]}, "seebeck_coefficient_by_axis_microvolt_per_K": {"best conducting": {"300 K": [771, 573, 376, 184], "600 K": [828, 629, 431, 232], "900 K": [858, 660, 461, 263]}, "second": {"300 K": [751, 552, 354, 159], "600 K": [814, 615, 417, 220], "900 K": [861, 663, 464, 268]}, "third": {"300 K": [770, 571, 373, 178], "600 K": [834, 636, 438, 241], "900 K": [877, 679, 481, 284]}}, "conductivity_over_relaxation_time_1e18_per_ohm_m_s": {"300 K": [0.0068, 0.068, 0.67, 6.1], "600 K": [0.0043, 0.043, 0.43, 4.0], "900 K": [0.0031, 0.031, 0.31, 3.0]}, "conductivity_over_relaxation_time_by_axis_1e18_per_ohm_m_s": {"best conducting": {"300 K": [0.011, 0.11, 1.1, 9.8], "600 K": [0.0071, 0.071, 0.71, 6.7], "900 K": [0.0051, 0.051, 0.51, 4.9]}, "second": {"300 K": [0.0064, 0.064, 0.63, 5.4], "600 K": [0.0036, 0.036, 0.36, 3.3], "900 K": [0.0025, 0.025, 0.25, 2.4]}, "third": {"300 K": [0.0034, 0.034, 0.33, 3.0], "600 K": [0.0023, 0.023, 0.22, 2.1], "900 K": [0.0017, 0.017, 0.17, 1.7]}}, "fermi_level_below_the_valence_band_top_eV": {"300 K": [-0.17, -0.11, -0.05, 0.02], "600 K": [-0.4, -0.28, -0.16, -0.04], "900 K": [-0.65, -0.47, -0.29, -0.11]}, "conductivity_mass_in_electron_masses": {"300 K": [4.1, 4.2, 4.2, 4.6], "600 K": [6.5, 6.5, 6.6, 7.0], "900 K": [9.0, 9.0, 9.0, 9.5]}, "seebeck_mass_in_electron_masses": {"300 K": [8.2, 8.2, 8.1, 7.7], "600 K": [6.5, 6.5, 6.5, 6.2], "900 K": [5.8, 5.8, 5.8, 5.7]}, "highest_power_factor_over_relaxation_time_1e10_W_per_m_K2_s": {"300 K": 19, "600 K": 21, "900 K": 21}, "doping_at_that_power_factor_per_cm3": {"300 K": 9e+20, "600 K": 1e+21, "900 K": 1e+21}, "seebeck_coefficient_at_that_power_factor_microvolt_per_K": {"300 K": 182, "600 K": 230, "900 K": 268}, "gap_of_these_bands_eV": 3.91}, "structure": {"cell": {"a": 5.059, "b": 5.094, "c": 7.703, "alpha": 108.5, "beta": 101.8, "gamma": 101.29}, "sites": [["Li", "1a", 0, 0, 0], ["Li", "1f", 0.5, 0, 0.5], ["Li", "2i", 0.0703, 0.1929, 0.6977], ["Li", "2i", 0.1945, 0.3846, 0.3893], ["Li", "2i", 0.2788, 0.5965, 0.0982], ["W", "2i", 0.3917, 0.7795, 0.7821], ["O", "2i", 0.0737, 0.6094, 0.8451], ["O", "2i", 0.1663, 0.8118, 0.5722], ["O", "2i", 0.2779, 0.0107, 0.249], ["O", "2i", 0.3684, 0.1752, 0.9583], ["O", "2i", 0.4494, 0.4313, 0.664]], "relaxed_in": "r²SCAN", "starting_structure": "a calculated one from the Open Quantum Materials Database"}, "ground_state": {"method": "r²SCAN", "program": "dft", "energy_above_hull_meV_per_atom": 0, "magnetic_order": "none"}, "notes_on_the_results": {"notes": ["The bands have a gap of 3.91 eV, against a gap of 3.98 eV without spin–orbit coupling.", "Within 0.3 eV of their top, the valence bands have maxima at a point near k = (0.15, 0.45, −0.03) (2 valleys), at the zone-boundary point k = (0.5, 0, −0.5) (one valley), at a point near k = (0.2, −0.06, 0) (2 valleys, 0.02 eV lower), at a point near k = (−0.3, 0.02, 0.2) (2 valleys, 0.13 eV lower) and further off at other points. Here k is in the reciprocal axes of the conventional cell. Valleys with a barrier of under 15 meV between them count as one.", "The highest power factor is sought among the dopings of 10¹⁷ to 10²¹ per cm³ that give the coefficient the carriers' own sign, and leave the Fermi level within 0.5 eV of the gap. At 600 and 900 K it is still rising at one of those limits.", "The remaining notes are on the crystal's structure and ground state.", "Learned potentials relaxed some other structures of this formula and put them higher, and DFT didn't calculate them, so one may still be lower."]}, "run_times": {"this_property": ["r²SCAN+SOC single point with band energies, 2 runs (20 atoms, 72 k-points): 21 s (bands at 109 k-points) and 56 s (bands at 303 k-points) on 16 vCPUs (AMD EPYC).", "BoltzTraP2, band interpolation and Boltzmann transport (20 atoms, 17 bands, 372 irreducible k-points): 9 s on 4 vCPUs (AMD EPYC).", "BoltzTraP2, band interpolation and search for valleys (20 atoms, 17 bands, 372 irreducible k-points): 4 s on 4 vCPUs (AMD EPYC).", "Together these used 21 vCPU-minutes."]}}